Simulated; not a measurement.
{"formula": "Nb4Mo3Re", "space_group": "Pmmm", "property": "Bader charges", "method": {"name": "r²SCAN, with Bader's analysis of the density", "program": "our DFT code", "known_error": "In our tests on over 100 crystals, our DFT code's and VASP's mean charges of an element differed by 0.01 e in the median, and by about 0.3 e at most, in perchlorates, where our DFT code's match a calculation with all the electrons."}, "notes": ["Sites are numbered by element in the order of the structure's list, and are given only where an element's atoms differ by 0.05 e or more.", "A Bader charge is not an oxidation state: in a salt it's usually smaller, and in an alloy it also counts how the atoms share the space.", "Our own script averages the atoms' charges, and gives any maximum of the density on a bond between two like atoms of a non-metal or metalloid to those atoms.", "Electrons between the atoms, as in an electride, count as an atom's unless the density has a maximum there.", "The values leave out spin–orbit coupling."], "values": {"mean_charges_e": {"Nb": 0.72, "Mo": -0.52, "Re": -1.32}, "charges_of_unlike_sites_e": {"Nb1": 0.59, "Nb2": 0.85, "Nb3": 0.73, "Mo1": -0.6, "Mo2": -0.49}, "mean_basin_volumes_Å3": {"Nb": 14.4, "Mo": 18.0, "Re": 20.7}}, "structure": {"cell": {"a": 3.208, "b": 4.544, "c": 9.093}, "sites": [["Nb", "1a", 0, 0, 0], ["Nb", "1c", 0, 0, 0.5], ["Nb", "2r", 0, 0.5, 0.2523], ["Mo", "1f", 0.5, 0.5, 0], ["Mo", "2s", 0.5, 0, 0.2515], ["Re", "1h", 0.5, 0.5, 0.5]], "relaxed_in": "r²SCAN", "starting_structure": "a calculated one from the Alexandria database"}, "ground_state": {"method": "r²SCAN", "program": "our DFT code", "energy_above_hull_meV_per_atom": 4, "magnetic_order": "none"}, "run_times": {"this_property": ["Our DFT code, r²SCAN single point with Bader charges (8 atoms, 640 k-points): 23 s on 4 vCPUs (AMD EPYC)."]}}